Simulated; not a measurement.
{"step": "Ga–O + H₂ → Ga–H + H–O", "site": "one of the stack's own Ga–O bonds", "place": "1.5 Å into the β-Ga₂O₃ from interface 1, β-Ga₂O₃(010) under amorphous SiO₂", "stack": "amorphous SiO₂ on β-Ga₂O₃(010)", "model": "The clean cell has 280 atoms and is 12.2 × 11.6 Å in the plane. It repeats 12 Å of β-Ga₂O₃ and 13 Å of amorphous SiO₂, with no vacuum. The periodic stack has 12 Å of β-Ga₂O₃(010), at its own lattice, and 13 Å of amorphous SiO₂, with two abrupt interfaces and no hydrogen. The glass was melted and quenched between the crystal's faces, with springs to keep the crystal whole, on the learned potential NEP89, and then annealed on the learned potential PET-MAD, while a restraint kept the layers from polarising along the normal. This one was chosen from 10 that r²SCAN relaxed, by their energies, gaps, built-in fields and odd coordinations. r²SCAN aged it by keeping whichever of 350 local disturbances lowered it, and relaxed its atoms and its period. In r²SCAN the clean stack has filled states on the interfaces' O up to 0.9 eV over the crystal's valence edge, which can take a hole from a defect. It is one model of many possible local structures.", "method": "Plane-wave PAW DFT in our DFT code, with waves that fade out about a cutoff of 510 eV and end at 561, the one k-point (¼, ¼, ¼) and 0.01 eV of Gaussian smearing. A model of springs sketched routes for this step, with its possible partners and the sides from which they meet. PET-MAD and another learned potential followed those, and proposed 2 routes. The meta-GGA r²SCAN took a single point at each one's top, and relaxed the ends of each, with all atoms free in a fixed lattice. It ran a climbing-image nudged elastic band of five inner images on 1 of them. The screened hybrid HSE06 then relaxed that route's ends and band again. The values in the double range-separated hybrid HISS are single points on HSE06's structures. The values in r²SCAN+rVV10 and the GGA RPBE are single points on r²SCAN's structures. The periodic images of each stage's fitted dipole are removed by this study's own model of layered dielectrics. Every functional's start, top and end were solved with a search for lower electronic states. This is one step at one site of one model, and another mechanism can be lower. The energies have no vibrations, tunnelling or temperature.", "known_errors": "Against 10 measured activation energies of H₂'s reaction with dangling bonds and of the H's loss, with zero-point terms, HSE06 was 0.35 eV off on average (16% of their size). That missed our marks, but beat predicting no change between like cases. The others' mean misses were: HISS 0.36 eV (17%), r²SCAN 0.39 eV (18%). At the Si and Ge of a channel, its barriers counted from H₂ in the gas were on average 0.33 eV too low (21%), and its energies to free an H atom 0.48 eV too high (18%). Some of the measured barriers count from H₂ dissolved in the oxide, which could move that first error by 0.1 eV (6%) either way. Those are all in Si, SiGe, SiC or SiO₂, and no other material's, passivant's or step's energy was checked. In 162 cases drawn at random, a wider search from another seed found a top over 0.1 eV lower in r²SCAN for 11, by up to 1.05 eV (65% of its barrier). In 124 cases, VASP's r²SCAN barrier on the same structures differed by 0.01 eV on average (0.9%).", "conventions": "The reaction energy is the end's less the start's. Each is this route's own local minimum, with the reactants or the products side by side, and their lowest form can lie well under it. Atoms keep their numbers in the clean stack, but for added ones and the site's own H, which follow those, and z runs across the layers. Each near atom is given in one periodic image, so a bond may cross the cell's edge. An IAO charge is an atom's charge in our DFT code's intrinsic atomic orbitals.", "bonds_in_HSE06": {"broken": ["Ga55–O276", "H281–H282"], "formed": ["Ga55–H281", "Ga57–H281", "O276–H282"]}, "barrier_eV": {"HSE06": 1.23, "HISS": 1.34, "r²SCAN": 1.28, "r²SCAN+rVV10": 1.28, "RPBE": 1.16}, "reverse_barrier_eV": {"HSE06": 0.71, "HISS": 0.67, "r²SCAN": 0.72, "r²SCAN+rVV10": 0.71, "RPBE": 0.83}, "reaction_energy_eV": {"HSE06": 0.52, "HISS": 0.67, "r²SCAN": 0.56, "r²SCAN+rVV10": 0.57, "RPBE": 0.33}, "eV over the neutral site alone and H₂ in the gas": {"start": {"HSE06": 0.98, "HISS": 0.9, "r²SCAN": 0.91, "r²SCAN+rVV10": 0.79, "RPBE": 1.42}, "top": {"HSE06": 2.21, "HISS": 2.24, "r²SCAN": 2.19, "r²SCAN+rVV10": 2.08, "RPBE": 2.57}, "end": {"HSE06": 1.5, "HISS": 1.57, "r²SCAN": 1.47, "r²SCAN+rVV10": 1.37, "RPBE": 1.74}}, "agreement_of_the_functionals": {"spread_of_the_barrier": "0.18 eV, or 15% of HSE06's barrier", "all_give_the_reaction_energy_one_sign": true}, "paths": {"HSE06": {"distance_along_it_angstrom": [0.0, 1.06, 2.54, 3.85, 5.15, 6.26, 7.92], "uncorrected_energy_eV": [0.0, 0.01, 0.39, 0.78, 0.79, 1.23, 0.52], "lengths_angstrom": {"Ga55–O276": [2.13, 2.13, 2.64, 3.1, 3.14, 3.04, 3.37], "Ga55–H281": [3.42, 2.89, 2.65, 2.47, 2.15, 1.63, 1.67], "Ga57–H281": [3.37, 3.55, 3.15, 2.75, 2.68, 2.58, 1.89], "O276–H282": [2.28, 2.43, 2.5, 2.22, 1.81, 1.0, 1.02], "H281–H282": [0.74, 0.74, 0.74, 0.74, 0.75, 1.32, 2.49]}}, "r²SCAN": {"distance_along_it_angstrom": [0.0, 1.11, 2.29, 3.85, 5.04, 6.28, 7.94], "uncorrected_energy_eV": [0.0, 0.01, 0.35, 0.82, 0.82, 1.28, 0.57], "lengths_angstrom": {"Ga55–O276": [2.13, 2.14, 2.51, 3.13, 3.19, 3.06, 3.4], "Ga55–H281": [3.41, 2.9, 2.64, 2.45, 2.17, 1.63, 1.67], "Ga57–H281": [3.36, 3.59, 3.17, 2.75, 2.65, 2.57, 1.85], "O276–H282": [2.29, 2.38, 2.5, 2.2, 1.86, 1.01, 1.03], "H281–H282": [0.74, 0.74, 0.74, 0.74, 0.75, 1.33, 2.49]}}}, "hydrogen's_vibrations_in_r²SCAN": {"moving_atoms_with_all_others_held": ["H281", "H282"], "harmonic_modes_per_cm": {"start": [482, 566, 619, 771, 937, 4332], "top": ["308i", 720, 1251, 1414, 1712, 2883], "end": [862, 1013, 1053, 1328, 1673, 2353], "H₂ in the gas": [4437]}, "zero_point_energy_to_add_eV": {"barrier": {"H": 0.017, "D": 0.012}, "top_over_H₂_in_the_gas": {"H": 0.22, "D": 0.16}, "reverse_barrier": {"H": -0.019, "D": -0.013}, "reaction_energy": {"H": 0.036, "D": 0.025}}}, "rates": {"about": "Estimates as (kT/h) exp(−barrier/kT), with any zero-point term above, and with no entropy or tunnelling. They are for atoms that already lie as at that end, so the supply of a reactant isn't in them. A barrier under 0.15 eV has none, nor has a path with no top between its ends, or an end that is held or that lies over a dip. The isotope ratio is from the harmonic partition functions of the modes above. An error of 0.1 eV is a factor of 18 at 125 °C, and of 6 at 400 °C.", "forward at 125 °C": {"log10_per_second": {"HSE06": -2.9, "HISS": -4.3, "r²SCAN": -3.5, "r²SCAN+rVV10": -3.5, "RPBE": -2.0}, "spread_in_decades": 2.3, "rate_over_that_with_D_for_every_moving_H": 1.3}, "forward at 400 °C": {"log10_per_second": {"HSE06": 3.8, "HISS": 3.0, "r²SCAN": 3.4, "r²SCAN+rVV10": 3.4, "RPBE": 4.3}, "spread_in_decades": 1.3, "rate_over_that_with_D_for_every_moving_H": 1.5}, "reverse at 125 °C": {"log10_per_second": {"HSE06": 4.2, "HISS": 4.7, "r²SCAN": 4.0, "r²SCAN+rVV10": 4.2, "RPBE": 2.7}, "spread_in_decades": 2.0, "rate_over_that_with_D_for_every_moving_H": 1.2}, "reverse at 400 °C": {"log10_per_second": {"HSE06": 8.0, "HISS": 8.3, "r²SCAN": 7.9, "r²SCAN+rVV10": 8.0, "RPBE": 7.1}, "spread_in_decades": 1.2, "rate_over_that_with_D_for_every_moving_H": 1.3}}, "electrons_in_HSE06": {"gap of β-Ga₂O₃, eV": 4.19, "start": {"iao_charges": {"H281": 0.1, "H282": -0.06, "Ga55": 1.14, "O276": -0.85}}, "top": {"iao_charges": {"H281": -0.24, "H282": 0.37, "Ga55": 0.97, "O276": -0.75}, "localised orbitals over the valence edge of β-Ga₂O₃": [{"eV": 0.88, "spin": "both", "filling": 1.0, "largest_shares": {"H281": 0.38, "O100": 0.12, "O120": 0.07, "O276": 0.07}}]}, "end": {"iao_charges": {"H281": -0.22, "H282": 0.38, "Ga55": 1.0, "O276": -0.78}, "localised orbitals over the valence edge of β-Ga₂O₃": [{"eV": 0.68, "spin": "both", "filling": 1.0, "largest_shares": {"H281": 0.38, "O100": 0.11, "O276": 0.07, "O114": 0.06}}]}}, "ends_in_HSE06": {"start": [{"atom": "H281", "bonds_angstrom": {"H282": 0.742}}, {"atom": "H282", "bonds_angstrom": {"H281": 0.742}}, {"atom": "Ga55", "bonds_angstrom": {"O100": 1.883, "O122": 1.928, "O215": 1.961, "O105": 2.041, "O118": 2.069, "O276": 2.132}}, {"atom": "O276", "bonds_angstrom": {"Si188": 1.651, "Ga57": 1.838, "Ga55": 2.132}, "bond_angles_degrees": [92.5, 128.5, 133.5]}], "end": [{"atom": "H281", "bonds_angstrom": {"Ga55": 1.666, "Ga57": 1.887}, "bond_angles_degrees": [144.5]}, {"atom": "H282", "bonds_angstrom": {"O276": 1.025}}, {"atom": "Ga55", "bonds_angstrom": {"H281": 1.666, "O100": 1.897, "O122": 1.958, "O215": 1.98, "O118": 2.063, "O105": 2.133}}, {"atom": "O276", "bonds_angstrom": {"H282": 1.025, "Si188": 1.668, "Ga57": 1.951}, "bond_angles_degrees": [99.8, 117.4, 129.4]}]}, "near_atoms_in_HSE06_angstrom": {"start": {"H282": [1.66, -0.42, 0.05], "O276": [-0.6, -0.46, -0.25], "H281": [1.57, 0.24, 0.37], "Si188": [-0.35, -1.68, 0.82], "Ga57": [-1.65, 1.05, -0.23], "O260": [1.18, 1.94, 1.13], "O215": [0.46, -2.62, -0.28], "Ga55": [-0.08, -1.69, -1.92], "O222": [-0.73, 2.55, -0.6], "O273": [0.53, -1.21, 2.08], "Ga58": [1.14, 2.74, -0.51], "O120": [1.53, 1.59, -1.95], "O114": [-2.58, 0.7, -1.8], "O118": [1.97, -1.45, -1.95], "Ga49": [2.7, 0.23, -1.84], "O266": [-1.71, -2.39, 1.22], "O122": [-1.93, -2.23, -1.81], "O238": [-2.69, 1.08, 1.22], "O100": [-0.29, -0.48, -3.35], "Si169": [1.93, 2.1, 2.53], "Ga41": [-1.53, 0.86, -3.31], "Si161": [1.9, -0.93, 2.87], "O151": [3.81, 0.32, -0.21], "Ga60": [2.28, -3.04, -0.49], "O241": [2.14, 0.63, 3.2], "O239": [3.17, -1.33, 1.92], "Si170": [4.16, -1.03, 0.72], "O105": [0.47, -2.99, -3.38], "Ga39": [-0.04, -1.68, -4.87]}, "top, those over 0.1 Å from the start": {"H282": [0.0, 0.0, 0.0], "O276": [-0.73, -0.19, 0.66], "H281": [0.13, -0.04, -1.31], "Si188": [-0.36, -1.78, 1.09], "Ga57": [-1.84, 1.15, -0.15], "O260": [1.29, 1.69, 1.02], "O215": [0.46, -2.35, -0.22], "Ga55": [-0.01, -1.53, -1.98], "O273": [0.62, -1.55, 2.31], "O120": [1.63, 1.62, -2.01], "O118": [2.06, -1.5, -1.98], "O266": [-1.72, -2.55, 1.29], "O238": [-3.01, 1.22, 1.18], "O100": [-0.29, -0.48, -3.55], "Si169": [1.9, 1.97, 2.47], "Si161": [1.99, -1.04, 2.98], "O151": [3.72, 0.25, -0.19]}, "end, those over 0.1 Å from the start": {"H282": [0.24, 0.6, 1.13], "O276": [-0.57, -0.01, 1.05], "H281": [-0.36, -0.01, -1.21], "Si188": [-0.3, -1.66, 1.14], "O260": [1.29, 1.64, 1.06], "O215": [0.48, -2.21, -0.2], "Ga55": [-0.07, -1.48, -1.95], "O273": [0.72, -1.67, 2.36], "O238": [-2.91, 1.24, 1.03], "O100": [-0.29, -0.46, -3.53], "Si169": [1.94, 1.95, 2.52], "Si161": [2.06, -1.09, 3.04], "O151": [3.71, 0.26, -0.16], "Ga60": [2.2, -2.97, -0.52], "O241": [2.13, 0.52, 3.25], "O239": [3.29, -1.39, 2.02]}}, "run_times": ["r²SCAN relaxation in our DFT code (280 atoms): 73 s on 16 vCPUs (AMD EPYC).", "r²SCAN single point with a search for lower states in our DFT code, 3 runs (280 to 282 atoms): 136 to 374 s each on 16 vCPUs (AMD EPYC).", "sketches of the reaction's routes from a model of springs: 4 s on 2 vCPUs (AMD EPYC).", "searches for saddles and their ends with a learned potential, and not DFT (282 atoms): 25 s on one shared H100.", "r²SCAN single point in our DFT code, 2 runs (282 atoms): 121 to 133 s each on 16 vCPUs (Intel Xeon).", "r²SCAN relaxation of a reaction's end in our DFT code, 4 runs (282 atoms): 136 to 288 s each on 16 vCPUs (AMD EPYC, Intel Xeon).", "search of the reaction's routes with the learned potential PET-MAD (282 atoms): 1,054 s on 16 vCPUs (AMD EPYC).", "r²SCAN elastic band in our DFT code (282 atoms): 2,003 s on 16 vCPUs (AMD EPYC).", "r²SCAN single point with a search for lower states in our DFT code (282 atoms): 15 s on one H100.", "HSE06 relaxation in our DFT code (280 atoms): 521 s on 16 vCPUs (AMD EPYC).", "HSE06 single point with a search for lower states in our DFT code (280 atoms): 974 s on 32 vCPUs (Intel Xeon).", "HSE06 relaxation of a reaction's end in our DFT code, 2 runs (282 atoms): 16 s each on one H100.", "HSE06 elastic band in our DFT code (282 atoms): 181 s on one H100.", "HSE06 single point with a search for lower states in our DFT code, 3 runs (282 atoms): 41 to 42 s each on one H100.", "HISS single point with a search for lower states in our DFT code, 3 runs (282 atoms): 58 to 99 s each on one H100.", "HISS single point with a search for lower states in our DFT code (280 atoms): 731 s on 32 vCPUs (AMD EPYC).", "RPBE single point with a search for lower states in our DFT code, 2 runs (282 atoms): 143 to 529 s each on 16 vCPUs (AMD EPYC, Intel Xeon).", "RPBE single point with a search for lower states in our DFT code, 2 runs (280 to 282 atoms): 12 to 13 s each on one H100.", "r²SCAN+rVV10 single point with a search for lower states in our DFT code, 3 runs (280 to 282 atoms): 13 to 23 s each on one H100.", "r²SCAN+rVV10 single point with a search for lower states in our DFT code (282 atoms): 205 s on 16 vCPUs (AMD EPYC).", "r²SCAN displacements of hydrogen in our DFT code, 3 runs (282 atoms): 587 to 2,682 s each on 16 vCPUs (AMD EPYC, Intel Xeon)."]}